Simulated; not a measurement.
{"title": "Infrared bands before and after a step. BCl₃(g) → BCl₂* + Cl*, at two bonded surface atoms (bare Si and bare Si) on otherwise H-covered Si(110)", "sort": "dissociative adsorption", "process": "epitaxy on Si from the vapour, or its doping, pretreatment or contamination", "equation": "BCl₃(g) → BCl₂* + Cl*", "surface": "H-covered Si(110): unreconstructed. Each dangling bond bears H, except at the reacting site. The site is two bonded surface atoms (Si and Si), which are bare. What it costs to uncover a site isn't counted. In the equation, * marks a group on the surface.", "molecules": ["boron trichloride"], "series": [{"series": "dissociative adsorption, as the reaction changes (crystal: Si; face: (110); cover of the other sites: H; at two bonded surface atoms (bare Si and bare Si))", "what_changes": "the reaction", "here": "BCl₃(g) → BCl₂* + Cl*"}, {"series": "dissociative adsorption, as the face changes (reaction: BCl₃(g) → BCl₂* + Cl*; crystal: Si; cover of the other sites: H)", "what_changes": "the face", "here": "(110), at two bonded surface atoms (bare Si and bare Si)"}, {"series": "dissociative adsorption, as the crystal changes (reaction: BCl₃(g) → BCl₂* + Cl*; face: (110); cover of the other sites: H; site: two bonded surface atoms)", "what_changes": "the crystal", "here": "Si, at two bonded surface atoms (bare Si and bare Si)"}, {"series": "dissociative adsorption, as the site changes (reaction: BCl₃(g) → BCl₂* + Cl*; crystal: Si; face: (110); cover of the other sites: H)", "what_changes": "the site", "here": "at two bonded surface atoms (bare Si and bare Si)"}], "method": {"structures": "The slab has 5 atomic layers, and was built at the bulk's r²SCAN+rVV10 lattice constants. Its lowest layer is held, as is the underside's ending of H. The top's reconstruction and cover were chosen, and weren't tested against others. A learned potential (or in a few steps a rule) proposed the step's product, and r²SCAN+rVV10 in our DFT code relaxed it and the surface before the step. Lower forms may exist. The periodic cell is 11.53 by 10.87 Å at 90°, with about 10 Å of vacuum along z. For this record each method relaxed all but the 24 held atoms again, in that same cell, by our quasi-Newton optimiser on VASP's forces, to 0.015 eV/Å unless a doubt says otherwise.", "dft": "Plane-wave PAW DFT in VASP 6.6.1, with a cutoff of 520 eV, a 2×2 mesh of k-points shifted from Γ by 0.5 and 0.5 of a step, Gaussian smearing of 0.02 eV, a dipole correction, and no spin unless a note says so. A value is r²SCAN+rVV10's unless it names another method.", "vibrations": "Each method's force constants are from central differences of its forces, at ±0.03 Å, or ±0.015 Å for an H on C, N, O, F or another H. Only the atoms whose positions are listed move: the added and the reacting groups, some other groups whose bond to H the step stretches, shortens or turns, and some of the atoms that hold them. The others are held in place, and atoms that a translation of the slab relates share their constants.", "bands": "A band gathers nearby modes with one assignment, and gives their summed intensity and their mean wavenumber, weighted by the intensities of r²SCAN+rVV10's modes. Another method's modes, and those with every moving H replaced by D, are matched by overlap, and left out where that is poor. Modes under 300 cm⁻¹ aren't given, nor the slab's own, nor most that are dark because like groups move out of phase. A band's coupling is the kinetic energy that the held neighbours would have as free masses, as a share of its own. It's stated from 4%, where the band is less sure, and the band is left out from 8%, or from 30% for a ligand's own motion. Some that are given still lie among the slab's own phonons, and would mix with them.", "assignments": "Our code makes the assignments, by each bond's share of the potential energy and the bends' kinetic energies. Shares are rough for bends, and for bonds in a ring or a bridge, so a name with a share under half is unsure too. “On” lists a group's bonded neighbours, and a dash says nothing of a bond's order. Symmetric and antisymmetric compare a bridge's bonds to like atoms, and otherwise the like bonds of the atom that is named first. A skeletal bend changes the directions of the named atom's bonds to heavy atoms. Its share is scaled down above 1100 cm⁻¹, where such motion is mostly recoil. A force constant is the Cartesian one between the bond's two atoms, along the bond, and not a valence one.", "intensities": "An intensity is the usual double-harmonic one, per mole of cells, for only the named directions of the field. The normal one is from the slope of the whole cell's dipole, so it includes the slab's screening, and is that for a field in the vacuum. That slope is found from the forces in fields of ±0.1 V/Å. The in-plane one sums both directions, from PBEsol's Born charges by perturbation theory, with no dipole correction. These are rough on so few k-points, and what their sum misses zero by is taken off the slab's own heavy atoms. ", "anharmonicity": "“With anharmonicity” is an estimate for stretches of H, which takes each bond as a Morse oscillator whose exponent is from DFT's forces at ±0.06 Å, with one exponent for all of a carbon's H. It's rough for hydrogen-bonded groups."}, "known_errors": ["Against 31 measured bands of groups on semiconductors, r²SCAN+rVV10's wavenumbers (with anharmonicity for stretches of H, and otherwise harmonic) are a median 0.6% off, or 12 cm⁻¹, with 12 too high. 30 are within 6%, and the worst is 7% off. Of 23 differences of 20 cm⁻¹ or more between like bands, 23 have the right sign, and their median error is 30%. That passed our marks, which were a median of 2.5%, nine in ten within 6%, four signs in five, and differences to 50%.", "Intensities weren't checked on surfaces. In 21 measured bands of 8 small gases, r²SCAN+rVV10's are a median 18% off, and lie between 0.7 and 1.6 times the measured ones, which are themselves unsure by 10 to 20%.", "On 10 structures, letting one more shell of atoms move moved the bands above 1200 cm⁻¹ by a median of under 0.1% (at most 0.9%), and moved or split the lower ones by a median 0.7% (at most 7.4%). The former's intensities of over 10 km/mol changed by a median of under 1% (at most 87%).", "On 10 structures, a cutoff of 800 eV with finer grids (or on a metal a finer k-mesh and semicore shells) moved the bands above 1200 cm⁻¹ by a median 0.4% (at most 0.9%), and moved or split the lower ones by a median 0.2% (at most 2.1%). The former's intensities of over 10 km/mol changed by a median 3% (at most 25%).", "Wavenumbers are unscaled, and are for this one structure at rest, with its periodic images moving in phase. Overtones, Fermi resonances, line widths, temperature, other conformers and sites, and coupling to groups that are held are all left out."], "before_the_step": {"moving_atoms": "Si₄H₄", "modes_given": "12 of 24", "bands": [{"assignment": "Si–H stretch of SiH on three Si", "at": "Si1 Si8 Si9 Si11", "modes": 4, "harmonic_per_cm": {"r²SCAN+rVV10": 2144, "rev-vdW-DF2": 2069, "PBEsol": 2081}, "range_per_cm": [2138, 2157], "with_anharmonicity_per_cm": 2064, "harmonic_with_D_per_cm": 1542, "bond_Å": {"r²SCAN+rVV10": 1.495, "rev-vdW-DF2": 1.508, "PBEsol": 1.509}, "force_constant_eV_per_Å2": 15.8}, {"assignment": "bend of SiH on three Si", "at": "Si1 Si8 Si9 Si11", "modes": 8, "harmonic_per_cm": {"r²SCAN+rVV10": 630, "rev-vdW-DF2": 607, "PBEsol": 593}, "range_per_cm": [602, 652], "harmonic_with_D_per_cm": 475}], "agreement": "rev-vdW-DF2's wavenumbers lie a mean 3.6% below r²SCAN+rVV10's. PBEsol's wavenumbers lie a mean 4.4% below r²SCAN+rVV10's.", "positions_Å": "Si1 -0.02 1.38 13.62; Si8 -7.69 6.81 13.62; Si9 -3.84 6.80 13.62; Si11 -5.76 8.14 13.63; H73 -0.03 0.50 14.83; H78 -7.68 5.91 14.82; H79 -3.84 5.91 14.83; H81 -5.75 9.01 14.84"}, "after_the_step": {"moving_atoms": "BSi₆H₄Cl₃", "modes_given": "16 of 42", "bands": [{"assignment": "Si–H stretch of SiH on three Si", "at": "Si1 Si8 Si9 Si11", "modes": 4, "harmonic_per_cm": {"r²SCAN+rVV10": 2178, "rev-vdW-DF2": 2104, "PBEsol": 2107}, "range_per_cm": [2175, 2196], "by_field_per_cm": {"normal": 2182, "in_plane": 2177}, "with_anharmonicity_per_cm": 2100, "harmonic_with_D_per_cm": 1566, "bond_Å": {"r²SCAN+rVV10": 1.49, "rev-vdW-DF2": 1.502, "PBEsol": 1.505}, "force_constant_eV_per_Å2": 16.2}, {"assignment": "antisymmetric B–Cl stretch of Cl on B", "at": "Cl85 Cl86", "modes": 1, "harmonic_per_cm": {"r²SCAN+rVV10": 878, "rev-vdW-DF2": 859, "PBEsol": 885}, "harmonic_with_D_per_cm": 878, "normal_intensity_km_per_mol": {"r²SCAN+rVV10": 1.2, "rev-vdW-DF2": 1.0, "PBEsol": 0.5}, "bond_Å": {"r²SCAN+rVV10": 1.747, "rev-vdW-DF2": 1.754, "PBEsol": 1.746}, "force_constant_eV_per_Å2": 17.3}, {"assignment": "symmetric B–Cl stretch of Cl on B", "at": "Cl85 Cl86", "share_percent": 53, "mixed_with": "Si–B stretch of B on two Cl and Si (36%)", "modes": 1, "harmonic_per_cm": {"r²SCAN+rVV10": 839, "rev-vdW-DF2": 817, "PBEsol": 832}, "harmonic_with_D_per_cm": 839, "bond_Å": {"r²SCAN+rVV10": 1.749, "rev-vdW-DF2": 1.757, "PBEsol": 1.748}, "force_constant_eV_per_Å2": 17.1}, {"assignment": "bend of SiH on three Si", "at": "Si1 Si8 Si9 Si11", "modes": 8, "harmonic_per_cm": {"r²SCAN+rVV10": 633, "rev-vdW-DF2": 610, "PBEsol": 594}, "range_per_cm": [594, 653], "harmonic_with_D_per_cm": 470}, {"assignment": "Si–Cl stretch of Cl on Si", "at": "Cl84", "share_percent": 76, "mixed_with": "motion of the slab's own bonds (23%)", "modes": 1, "harmonic_per_cm": {"r²SCAN+rVV10": 510, "rev-vdW-DF2": 490, "PBEsol": 501}, "harmonic_with_D_per_cm": 511, "bond_Å": {"r²SCAN+rVV10": 2.092, "rev-vdW-DF2": 2.112, "PBEsol": 2.097}, "force_constant_eV_per_Å2": 12.5}, {"assignment": "symmetric B–Cl stretch of Cl on B", "at": "Cl85 Cl86", "share_percent": 30, "mixed_with": "motion of the slab's own bonds (30%); Si–B stretch of B on two Cl and Si (27%)", "coupling_percent": 6, "modes": 1, "harmonic_per_cm": {"r²SCAN+rVV10": 434, "rev-vdW-DF2": 421, "PBEsol": 426}, "harmonic_with_D_per_cm": 434, "normal_intensity_km_per_mol": {"r²SCAN+rVV10": 1.0, "rev-vdW-DF2": 1.1, "PBEsol": 1.1}, "in_plane_intensity_km_per_mol": {"PBEsol": 0.6}, "bond_Å": {"r²SCAN+rVV10": 1.747, "rev-vdW-DF2": 1.755, "PBEsol": 1.746}, "force_constant_eV_per_Å2": 17.3}], "strongest_left_out_for_their_coupling": ["skeletal bend at B on two Cl and Si"], "agreement": "rev-vdW-DF2's wavenumbers lie a mean 3.1% below r²SCAN+rVV10's, and it agrees on the order of 4 of 4 pairs of bands 20 to 200 cm⁻¹ apart. PBEsol's wavenumbers lie a mean 2.2% below r²SCAN+rVV10's, and it agrees on the order of 4 of 4 pairs of bands 20 to 200 cm⁻¹ apart.", "positions_Å": "Si1 -0.02 1.38 13.60; Si2 3.82 1.37 13.70; Si5 5.77 2.66 13.59; Si8 3.83 6.81 13.62; Si9 7.72 6.80 13.62; Si11 5.78 8.11 13.62; H73 -0.07 0.48 14.79; H78 3.78 5.96 14.85; H79 7.78 5.95 14.84; H81 5.79 8.98 14.83; B83 3.82 0.64 15.60; Cl84 5.80 3.83 15.33; Cl85 5.28 0.25 16.46; Cl86 2.34 0.62 16.53"}, "difference_spectrum": {"about": "r²SCAN+rVV10's harmonic spectrum of the moving groups alone, after the step less before, for a field along the normal, with Gaussian lines 20 cm⁻¹ wide at half height. These are its largest peaks above 950 cm⁻¹ that come from the bands given, each as the km/mol of one line of the same height. A band that only shifts makes a loss beside a gain, though one of the two can be too low or too weak to be listed. Gases aren't included. Nor are any groups that were held, whose intensities can change by as much or more, as an adsorbate screens or turns them.", "peaks": [{"per_cm": 2179, "mostly": "Si–H stretch of SiH on three Si"}, {"per_cm": 2145, "mostly": "Si–H stretch of SiH on three Si"}], "held_groups": "By PBEsol's forces in fields of ±0.1 V/Å, and with each bond as a local mode, the held bonds' stretches' summed normal intensity goes from 43 to 27 km/mol for 6 Si–H."}, "run_times": ["r²SCAN+rVV10 relaxation in VASP, after a rough warm-up in PBEsol, 2 runs (82 to 86 atoms): 321 to 703 s each on 32 vCPUs (AMD EPYC).", "r²SCAN+rVV10 force constants and dipole derivatives by finite differences in VASP, after a rough warm-up in PBEsol, 6 runs (82 to 86 atoms): 2,042 to 4,803 s each on 32 vCPUs (AMD EPYC, Intel Xeon).", "r²SCAN+rVV10 forces in two fields along the normal in VASP, after a rough warm-up in PBEsol, 2 runs (82 to 86 atoms): 356 to 579 s each on 32 vCPUs (AMD EPYC).", "rev-vdW-DF2 relaxation in VASP, after a rough warm-up in PBEsol, 2 runs (82 to 86 atoms): 972 to 1,021 s each on 16 vCPUs (AMD EPYC).", "rev-vdW-DF2 force constants and dipole derivatives by finite differences in VASP, after a rough warm-up in PBEsol, 3 runs (82 to 86 atoms): 4,819 to 7,788 s each on 16 vCPUs (AMD EPYC, Intel Xeon).", "rev-vdW-DF2 forces in two fields along the normal in VASP, after a rough warm-up in PBEsol, 2 runs (82 to 86 atoms): 441 to 699 s each on 16 vCPUs (AMD EPYC).", "PBEsol relaxation in VASP, after a rough warm-up in PBEsol, 2 runs (82 to 86 atoms): 325 to 577 s each on 16 vCPUs (AMD EPYC).", "PBEsol force constants and dipole derivatives by finite differences in VASP, after a rough warm-up in PBEsol, 3 runs (82 to 86 atoms): 2,582 to 4,527 s each on 16 vCPUs (AMD EPYC, Intel Xeon).", "PBEsol Born charges by perturbation theory in VASP, after a rough warm-up in PBEsol, 2 runs (82 to 86 atoms): 1,138 to 1,225 s each on 16 vCPUs (AMD EPYC).", "PBEsol forces in two fields along the normal in VASP, after a rough warm-up in PBEsol, 2 runs (82 to 86 atoms): 242 to 359 s each on 16 vCPUs (AMD EPYC, Intel Xeon)."]}